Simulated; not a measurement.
{"title": "On fluorinated monoclinic HfO₂(-111), with 18.3 F per nm², one Hf atom takes 2 SCH₃ in exchange for the surface's halide", "sort": "ligand exchange", "process": "A model of a step in thermal atomic layer etching. Materials and reagents are varied systematically, so this pair needn't be a known or workable etch.", "surface": "fluorinated monoclinic HfO₂(-111), with 18.3 F per nm². The reacting atom is one of the top Hf atoms, chosen for its bonds to F. As prepared it has 5 F and 3 O as neighbours, of which 1 F is terminal. But the starting surface here is a rebuilt form that a search found, 1.19 eV below the prepared one in r²SCAN+rVV10, in which the Hf atom has already come out onto the surface, 6.3 Å from its site, and has 6 F as neighbours. An O and an F have also traded sites 8 Å from that atom, which gives 0.2 eV of that gain.", "notation": "Each energy is that of its equation's right side less the left, so it's negative where energy is released. What isn't in square brackets is a gas.", "series": [{"series": "On fluorides and fluorinated surfaces, a metal atom takes 2 SCH₃ in exchange for the surface's halide", "what_changes": "the surface", "here": "fluorinated monoclinic HfO₂(-111), with 18.3 F per nm²"}, {"series": "On fluorinated monoclinic HfO₂(-111), with 18.3 F per nm², one Hf atom takes 2 of an anionic ligand in exchange for the surface's halide", "what_changes": "the ligand", "here": "SCH₃"}, {"series": "On fluorinated monoclinic HfO₂(-111), with 18.3 F per nm², one Hf atom takes one SCH₃ after another", "what_changes": "their number", "here": 2}], "method": {"slab": "The slab was cut from the bulk crystal, with 3 trilayers, of which the lowest is held. Some of the top layer's O were each exchanged for two F, at places that were sought with the learned potential PET-MAD and ranked in r²SCAN+rVV10. That layer is an oxyfluoride, with about a quarter of the F below the surface. Its back has the same ending, which is held too. For this record DFT relaxed all but the 48 held atoms of the slab's 132 (Hf₃₆O₄₈F₄₈), in a periodic cell of 11.87 by 12.09 Å at 114° (1.31 nm²) that is 30 Å high.", "dft": "Plane-wave PAW DFT in our DFT code, with a cutoff of 570 eV (around which the plane waves fade out), the Γ point alone, Gaussian smearing of 0.02 eV and a dipole correction. Each gas is one molecule in a box, at the same cutoff. Structures were converged on r²SCAN+rVV10's own forces, to 0.03 eV/Å unless a doubt says otherwise, by our optimiser, in which a learned potential only chooses the next point. Each energy is then a single point with a search for lower electronic states, magnetic ones included. The values in HSE06-D3(BJ), rev-vdW-DF2, RPBE and ωB97M-V are such single points on r²SCAN+rVV10's structures, and not those methods' own minima or saddles. RPBE has no dispersion term, so can put a state that dispersion binds, as it does a large adsorbed molecule, far too high.", "search": "Each changed surface was searched with the potential PET-MAD-S 1.6, learned from r²SCAN without spin, with D3(BJ) added, in 432 to 816 relaxations from random starts, short hot dynamics, ligands placed anew and hops of anions. Only forms in which every ligand is whole and bonded to the reacting atom, and no other metal atom has moved by over 1.6 Å, were counted. Those counts include a deeper search, from new starts and with more moves of anions, for the starting surface, the surface with 1 SCH₃ on its Hf atom and 1 F fewer, the surface with 2 SCH₃ on its Hf atom and 2 F fewer and the surface without its Hf atom and 4 F. The prepared surface stays the start unless DFT puts another form over 0.1 eV lower. For the surface with 2 SCH₃ on its Hf atom and 2 F fewer, DFT also relaxed a form that was found from another start, or on the matching slab of Zr. A further search began from a form of the state before that DFT had relaxed. More starts were then made from these states' forms and their relatives' (with other ligands, or more or fewer, on this slab or a like one), and most were first relaxed and ranked with a second learned potential. Such a start led DFT to the given form of [the starting surface], [the surface with 1 SCH₃ on its Hf atom and 1 F fewer] and [the surface without its Hf atom and 4 F]. This record's counts and times leave out that ranking, and the starts that weren't kept. Molecules' shapes and spins were searched with the learned potential OrbMol-v2. DFT relaxed the lowest one or few of each, and its own lowest is given. A lower form may exist."}, "known_errors": ["This sort missed our check against the temperatures at which chlorosilanes and TiCl₄ begin to etch fluoride powders, which tests only an order. Over 17 cases, the energy of an atom's whole removal from one flat face in r²SCAN+rVV10 put 28 of 38 like pairs (74%) in the measured order, where the mark was 75% and chance gives 50%. Those cases rest on seven slabs, and no other ligand or sort of surface was tested.", "A search with twice the effort and another seed led DFT to a form of one of the changed surfaces over 0.1 eV lower in 11 of 46 repeated cases (by up to 1.33 eV). Those repeats were made without any deeper search. On halides, slabs with 1.5 to 2.1 times the atoms changed 12 cases' energies by 0.076 eV on average (2.1% of their mean size), and by at most 0.22. VASP, on the same structures and where it found the same total moments, changed 26 cases' energies by 0.035 eV on average (1.3% of their mean size), and by at most 0.18. A finer k-mesh changed 24 cases' energies by 0.007 eV on average (0.2% of their mean size), and by at most 0.08.", "With two or more ligands on the atom, one search alone can miss a far lower form. ", "Molecules and crystals passed our check of the changes between like cases, against measured or tabulated enthalpies, which include the vibrations that these energies lack. r²SCAN+rVV10's mean errors, with their shares of the enthalpies' mean size, were 0.17 eV (5%) for 19 sublimations of halides, 0.10 eV (9%) for 13 gaseous dimers and adducts, 0.31 eV (33%) for 9 gas reactions that each exchange two to four F for Cl (half of it from InF₃ alone) and 0.33 eV (35%) for 4 reactions that form gaseous acetylacetonates. In the first two groups its values mostly lie above the enthalpies. On r²SCAN+rVV10's structures the four shares were 4, 8, 50 and 52% in HSE06-D3(BJ); 11, 10, 39 and 46% in rev-vdW-DF2; 43, 42, 41 and 53% in RPBE; 4, 5, 35 and 24% in ωB97M-V.", "Energies are electronic ones, extrapolated to no smearing, with no zero-point, thermal or entropy terms and no spin–orbit coupling. They hold for this slab and coverage, and the slab's size wasn't varied for this case.", "These are differences between minima. No barrier was calculated, nor any decomposition of the ligands, and each gas is the one written molecule, though some would condense or form larger ones."], "doubts": ["Some of these results are doubtful; see the notes after them."], "values": [{"quantity": "energy to take up the last ligand from its acid", "definition": "[the surface with 1 SCH₃ on its Hf atom and 1 F fewer] + CH₃SH → [the surface with 2 SCH₃ on its Hf atom and 2 F fewer] + HF", "eV": {"r²SCAN+rVV10": 0.56, "HSE06-D3(BJ)": 0.33, "rev-vdW-DF2": 0.52, "RPBE": 0.93, "ωB97M-V": 0.57}, "agreement": "The 4 methods with dispersion agree on the sign, and span 0.24 eV, or 43% of r²SCAN+rVV10's value. RPBE, without dispersion, has the same sign as r²SCAN+rVV10."}, {"quantity": "energy for the atom to leave with its ligands", "definition": "[the surface with 2 SCH₃ on its Hf atom and 2 F fewer] → [the surface without its Hf atom and 4 F] + HfF₂(SCH₃)₂", "eV": {"r²SCAN+rVV10": 3.55, "HSE06-D3(BJ)": 3.58, "rev-vdW-DF2": 2.81, "RPBE": 0.24, "ωB97M-V": 3.69}, "agreement": "The 4 methods with dispersion agree on the sign, and span 0.88 eV, or 25% of r²SCAN+rVV10's value. RPBE, without dispersion, has the same sign as r²SCAN+rVV10."}, {"quantity": "energy for the atom to leave as its plain halide", "definition": "[the starting surface] → [the surface without its Hf atom and 4 F] + HfF₄", "eV": {"r²SCAN+rVV10": 2.78, "HSE06-D3(BJ)": 2.59, "rev-vdW-DF2": 2.19, "RPBE": 1.03, "ωB97M-V": 2.87}, "agreement": "The 4 methods with dispersion agree on the sign, and span 0.68 eV, or 24% of r²SCAN+rVV10's value. RPBE, without dispersion, has the same sign as r²SCAN+rVV10."}, {"quantity": "energy of the whole removal from this site", "definition": "[the starting surface] + 2 CH₃SH → [the surface without its Hf atom and 4 F] + HfF₂(SCH₃)₂ + 2 HF", "eV": {"r²SCAN+rVV10": 4.61, "HSE06-D3(BJ)": 4.27, "rev-vdW-DF2": 4.03, "RPBE": 3.01, "ωB97M-V": 4.74}, "agreement": "The 4 methods with dispersion agree on the sign, and span 0.71 eV, or 15% of r²SCAN+rVV10's value. RPBE, without dispersion, has the same sign as r²SCAN+rVV10."}], "notes": ["With 1 SCH₃, 1 of the surface's own O has changed site. That state's energy includes this, on which the methods can differ much.", "With 1 SCH₃, the Hf atom has moved 6.5 Å from its place in the rebuilt surface.", "With 2 SCH₃, 1 of the surface's own O has changed site. That state's energy includes this, on which the methods can differ much.", "With 2 SCH₃, the Hf atom has moved 6.5 Å from its place in the rebuilt surface."], "states": {"about": "All of these are r²SCAN+rVV10's, unless a key names another method. An atom's number is its place in the cell, and a bonded neighbour is any atom within about 1.3 times the sum of the covalent radii. A slab's gap and edges are those of the whole thin slab at its k-points, surface states and underside included, so they aren't the material's own. Where a molecule has no bound empty level, its LUMO is a state of its box. The dipole is the whole cell's, and is positive where its positive end is on top. Numbers differ from state to state. Positions are those of the reacting atom, its ligands and their bonded neighbours, or of the atoms around a vacancy, with the vacuum along +z.", "each": [{"state": "the starting surface", "formula": "Hf₃₆O₄₈F₄₈", "other_starts_relaxed_by_dft_lie_higher_by_eV": [0.22, 0.35, 0.62, 0.67, 0.68, 0.76, 0.77, 0.9, 1.19], "bonded_neighbours_Å": {"Hf112": "F127 1.88, F131 1.89, F95 1.89, F125 2.19, F130 2.20, F128 2.22"}, "bonds_that_tie_it_to_the_surface_Å": {"Hf112": [2.19, 2.2, 2.22]}, "bader_charges_e": {"Hf112": 2.85}, "gap_eV": {"r²SCAN+rVV10": 5.09, "HSE06-D3(BJ)": 6.27}, "band_edges_from_the_vacuum_eV": {"r²SCAN+rVV10": {"highest_filled": -9.91, "lowest_empty": -4.83}, "HSE06-D3(BJ)": {"highest_filled": -10.78, "lowest_empty": -4.51}}, "dipole_e_Å": -0.24, "positions_Å": "F95 0.26 -3.77 18.75; Hf112 -0.50 -2.18 18.07; F125 -1.22 -0.74 16.59; F127 -1.98 -1.86 19.19; F128 0.85 -2.43 16.33; F130 -1.84 -3.41 16.84; F131 0.70 -0.86 18.68"}, {"state": "the surface with 1 SCH₃ on its Hf atom and 1 F fewer", "formula": "Hf₃₆CH₃SO₄₈F₄₇", "other_starts_relaxed_by_dft_lie_higher_by_eV": [0.54, 0.63, 0.66, 0.99, 1.03, 1.61, 1.61, 1.63, 1.65], "bonded_neighbours_Å": {"Hf111": "F128 1.88, F130 1.88, F131 2.05, F123 2.16, F126 2.23, S132 2.59"}, "bonds_that_tie_it_to_the_surface_Å": {"Hf111": [2.05, 2.16, 2.23]}, "ligands'_bonds_to_metal_atoms_Å": ["SCH₃: S132–Hf106 2.71, S132–Hf111 2.59"], "rise_from_its_starting_place_Å": -0.3, "bader_charges_e": {"Hf111": 2.77, "S132": -0.61, "sum over the ligands": -0.46}, "gap_eV": {"r²SCAN+rVV10": 3.89, "HSE06-D3(BJ)": 4.81}, "dipole_e_Å": -0.01}, {"state": "the surface with 2 SCH₃ on its Hf atom and 2 F fewer", "formula": "Hf₃₆C₂H₆S₂O₄₈F₄₆", "other_starts_relaxed_by_dft_lie_higher_by_eV": [0.5, 0.6, 0.73, 0.94, 1.36, 1.93, 1.94, 1.99, 2.36], "bonded_neighbours_Å": {"Hf112": "F130 1.88, F100 1.88, F102 2.16, F95 2.21, S136 2.56, S131 2.60"}, "bonds_that_tie_it_to_the_surface_Å": {"Hf112": [2.16, 2.21]}, "ligands'_bonds_to_metal_atoms_Å": ["SCH₃: S131–Hf98 3.09, S131–Hf107 2.70, S131–Hf112 2.60", "SCH₃: S136–Hf112 2.56, S136–Hf114 2.66"], "rise_from_its_starting_place_Å": -0.17, "bader_charges_e": {"Hf112": 2.66, "S131": -0.62, "S136": -0.6, "sum over the ligands": -0.92}, "gap_eV": {"r²SCAN+rVV10": 3.78, "HSE06-D3(BJ)": 4.66}, "band_edges_from_the_vacuum_eV": {"r²SCAN+rVV10": {"highest_filled": -7.87, "lowest_empty": -4.09}, "HSE06-D3(BJ)": {"highest_filled": -8.46, "lowest_empty": -3.8}}, "dipole_e_Å": 0.25, "positions_Å": "F95 -4.47 0.83 16.31; Hf98 -4.21 5.41 14.21; F100 -6.46 2.82 19.29; F102 -6.76 3.15 16.60; Hf107 -4.39 1.98 14.56; Hf112 -5.52 1.95 17.90; Hf114 -7.61 -0.21 15.01; F130 -4.13 1.31 19.01; S131 -3.92 3.58 16.68; C132 -2.25 3.15 17.29; H133 -1.52 3.48 16.56; H134 -2.12 3.68 18.23; H135 -2.18 2.08 17.46; S136 -7.24 0.07 17.63; C137 -8.71 0.83 18.41; H138 -9.00 1.74 17.90; H139 -8.45 1.06 19.45; H140 -9.51 0.10 18.37"}, {"state": "CH₃SH", "formula": "CH₄S", "bonded_neighbours_Å": {"H1": "S2 1.34"}, "bader_charges_e": {"H1": -0.06, "S2": 0.02}}, {"state": "HF", "formula": "HF", "bonded_neighbours_Å": {"H1": "F2 0.92"}, "bader_charges_e": {"H1": 0.72, "F2": -0.72}}, {"state": "the surface without its Hf atom and 4 F", "formula": "Hf₃₅O₄₈F₄₄", "other_starts_relaxed_by_dft_lie_higher_by_eV": [0.29, 0.32, 0.35, 0.35, 0.69, 0.93, 1.0, 1.0, 1.02, 1.18], "bonded_neighbours_Å": {"F124": "Hf105 1.89", "F126": "Hf111 1.89", "F121": "Hf103 1.89", "Hf105": "F124 1.89, F100 2.22, O93 2.11, O110 2.14, O88 2.18, O86 2.21, O80 2.23", "F123": "Hf106 1.90", "Hf112": "F127 1.87, F116 2.10, F99 2.22, F113 2.43, O85 2.05, O110 2.12, O88 2.14", "Hf106": "F123 1.90, F119 2.18, O89 2.10, O108 2.12, O85 2.14, O91 2.23, O79 2.27"}, "gap_eV": {"r²SCAN+rVV10": 5.04, "HSE06-D3(BJ)": 6.23}, "dipole_e_Å": -0.01, "positions_Å": "Hf105 -3.50 9.35 14.50; Hf106 2.61 13.06 14.53; Hf112 -0.61 10.79 15.18; F121 -6.46 10.78 16.63; F123 2.82 12.85 16.41; F124 -3.72 9.42 16.38; F126 -7.11 7.24 16.94"}, {"state": "HfF₂(SCH₃)₂", "formula": "HfC₂H₆S₂F₂", "other_starts_relaxed_by_dft_lie_higher_by_eV": [0.09], "bonded_neighbours_Å": {"Hf1": "F3 1.89, F2 1.89, S4 2.40, S9 2.40"}, "bader_charges_e": {"Hf1": 2.45, "F2": -0.7, "F3": -0.7, "S4": -0.56, "S9": -0.56}, "homo_lumo_gap_eV": {"r²SCAN+rVV10": 4.13, "HSE06-D3(BJ)": 5.0}, "positions_Å": "Hf1 8.21 7.57 8.72; F2 8.41 7.00 10.50; F3 7.12 6.44 7.67; S4 7.26 9.78 8.77; C5 7.11 9.80 6.93; H6 6.07 10.01 6.68; H7 7.76 10.58 6.54; H8 7.38 8.85 6.46; S9 10.36 7.69 7.66; C10 11.03 8.69 9.05; H11 11.27 9.69 8.69; H12 10.34 8.79 9.89; H13 11.93 8.20 9.42"}, {"state": "HfF₄", "formula": "HfF₄", "bonded_neighbours_Å": {"Hf1": "F5 1.89, F2 1.89, F4 1.89, F3 1.89"}, "bader_charges_e": {"Hf1": 2.78, "F5": -0.69}}]}, "notes_on_the_results": {"doubts": ["In the surface with 1 SCH₃ on its Hf atom and 1 F fewer, 4 atoms that lay over 6 Å from the site have moved by over 0.9 Å, so its energy includes a wider rearrangement, and may depend on the cell.", "In the surface with 2 SCH₃ on its Hf atom and 2 F fewer, 5 atoms that lay over 6 Å from the site have moved by over 0.9 Å, so its energy includes a wider rearrangement, and may depend on the cell."]}, "run_times": ["r²SCAN+rVV10 relaxation in our DFT code, with the learned potential PET-MAD choosing the steps, 46 runs (127 to 140 atoms): 49 to 431 s each on 16 vCPUs (AMD EPYC, AMD EPYC 9755, Intel Xeon).", "r²SCAN+rVV10 single point in our DFT code, with a search for lower electronic states, 46 runs (127 to 140 atoms): 107 to 855 s each on 16 vCPUs (AMD EPYC, AMD EPYC 9755, Intel Xeon, Intel Xeon 6975P-C).", "search for low forms with the learned potential PET-MAD and D3(BJ), 12 runs (127 to 140 atoms): 1,112 to 7,821 s each on 16 vCPUs (AMD EPYC, Intel Xeon).", "search for low forms with the learned potential PET-MAD and D3(BJ), 2 runs (132 atoms): 2,645 to 3,143 s each on 32 vCPUs (AMD EPYC).", "rev-vdW-DF2 single point in our DFT code, with a search for lower electronic states, 5 runs (127 to 140 atoms): 71 to 207 s each on 16 vCPUs (AMD EPYC, AMD EPYC 9755).", "RPBE single point in our DFT code, with a search for lower electronic states, 5 runs (127 to 140 atoms): 51 to 153 s each on 16 vCPUs (AMD EPYC, AMD EPYC 9755).", "HSE06-D3(BJ) single point in our DFT code, with a search for lower electronic states, 5 runs (127 to 140 atoms): 23 to 29 s each on one H100.", "ωB97M-V single point in our DFT code, with a search for lower electronic states, 5 runs (127 to 140 atoms): 56 to 79 s each on one H100.", "search for a molecule's low forms with the learned potential OrbMol-v2, 4 runs (2 to 13 atoms): 11 to 53 s each on 8 vCPUs (AMD EPYC, Intel Xeon).", "r²SCAN+rVV10 relaxation of a molecule in our DFT code, with the learned potential OrbMol-v2 choosing the steps, 5 runs (2 to 13 atoms): 12 to 61 s each on 16 vCPUs (AMD EPYC, Intel Xeon).", "r²SCAN+rVV10 single point of a molecule in our DFT code, with a search for lower electronic states, 5 runs (2 to 13 atoms): 32 to 226 s each on 8 vCPUs (AMD EPYC, Intel Xeon).", "rev-vdW-DF2 single point of a molecule in our DFT code, with a search for lower electronic states, 4 runs (2 to 13 atoms): 18 to 102 s each on 8 vCPUs (AMD EPYC, Intel Xeon).", "RPBE single point of a molecule in our DFT code, with a search for lower electronic states, 4 runs (2 to 13 atoms): 9 to 71 s each on 8 vCPUs (AMD EPYC, Intel Xeon).", "HSE06-D3(BJ) single point of a molecule in our DFT code, with a search for lower electronic states, 2 runs (2 to 6 atoms): 19 to 25 s each on 8 vCPUs (AMD EPYC).", "ωB97M-V single point of a molecule in our DFT code, with a search for lower electronic states, 2 runs (2 to 6 atoms): 66 to 85 s each on 8 vCPUs (AMD EPYC).", "HSE06-D3(BJ) single point of a molecule in our DFT code, with a search for lower electronic states (13 atoms): 48 s on 16 vCPUs (AMD EPYC).", "ωB97M-V single point of a molecule in our DFT code, with a search for lower electronic states (13 atoms): 155 s on 16 vCPUs (AMD EPYC).", "HSE06-D3(BJ) single point of a molecule in our DFT code, with a search for lower electronic states (5 atoms): 11 s on one H200.", "ωB97M-V single point of a molecule in our DFT code, with a search for lower electronic states (5 atoms): 17 s on one H100."]}